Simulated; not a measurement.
{"formula": "MgNiPt4Ga2", "space_group": "P4/mmm", "property": "magnetic moments under pressure", "method": {"name": "r²SCAN, from cells of slightly less and more volume with the shape and atoms relaxed, at 0 K", "program": "dft", "known_error": "In our tests of r²SCAN on three strongly magnetic metals, the net moment's fall with pressure was within 12% of the measured one in two of them, but three times too small in YFe₂, and in 29 crystals whose d ln m/d ln V was 1 or more, another meta-GGA found no magnetic order in half, and typically differed by a factor of two in the rest."}, "notes": ["The values leave out spin–orbit coupling."], "caution": "The crystal's structure or ground state is in some doubt; see the notes after the results.", "values": {"log_moment_slope_with_log_volume": null, "hydrostatic_bulk_modulus_GPa": 195}, "structure": {"cell": {"a": 4.015, "c": 7.065}, "sites": [["Mg", "1a", 0, 0, 0], ["Ni", "1d", 0.5, 0.5, 0.5], ["Pt", "4i", 0, 0.5, 0.2562], ["Ga", "1b", 0, 0, 0.5], ["Ga", "1c", 0.5, 0.5, 0]], "relaxed_in": "r²SCAN", "starting_structure": "a calculated one from the Open Quantum Materials Database"}, "ground_state": {"method": "r²SCAN", "program": "dft", "energy_above_hull_meV_per_atom": 17, "magnetic_order": "antiferromagnetic", "kind_of_order_is_decided_in_this_method": false}, "notes_on_the_results": {"notes": ["With 2% less and more volume (steps of 0.02 in ln V), and the shape and atoms relaxed, in the same magnetic order, the pressure changes by +4.10 and −3.71 GPa, which is a bulk modulus of 195 GPa. Each 1% of volume changes a by 0.32% and c by 0.37%.", "The moments are too weak for a slope, at 0.049 μB per atom. From the squeezed cell to the stretched one, the integral of the spin density's size is 0.033, 0.049 and 0.062 μB per atom.", "The remaining notes are on the crystal's structure and ground state.", "The magnetic order is undecided, since the lowest states are too close to rank with confidence. Only some starts reach its moments, and DFT often gives such a metal moments that the real one lacks, so this one's may not be real."]}, "run_times": {"this_property": ["r²SCAN relaxation in a fixed cell, 7 runs (16 atoms, 360 k-points, spin-polarised): from 23 s (1 step) to 41 s (3 steps) on 16 vCPUs (AMD EPYC), summing to 3.4 min."]}}